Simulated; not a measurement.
{"formula": "TiMnIr2", "space_group": "Fm-3m", "property": "optical response and colour of a metal", "method": {"name": "r²SCAN", "program": "dft", "known_error": "In our tests on 21 metals, its reflectance near 633 nm missed the measured one by 4 percentage points in the median, but by 19 to 28 in copper, TiN and AuAl₂, and in an earlier test by 38 in VN."}, "notes": ["The spectrum is that of independent particles, without local fields or spin–orbit coupling. The free electrons' damping isn't calculated, but taken as 0.1 eV. The transitions between bands are smeared by 0.1 eV, and their lifetimes, which would smooth peaks and dips, are left out.", "A reflectance is a flat surface's at normal incidence, and the colour is that of its mirror reflection in daylight. They and ε are means over polarisations. The film is free-standing and has that mean ε, and the sunlight is AM1.5G. The sphere is far smaller than the wavelength, and a value for a range is a mean over photon energy. The dip is the lowest clear local minimum from 390 to 750 nm, and its place is only rough.", "These are the figures of the magnetic order that is given, and can change much with that order. The plasma energy and colour can be far off if the moments are false.", "The lowest plasmon is taken as the first energy at which ε₁ rises through zero with an ε₂ under 2, or under 5 if that zero is sharp. The strongest peak of energy loss can lie far higher. Over 8 eV ε₁ often grazes zero, so the plasmon can be many eV wide, and another zero could have counted. Its energy hasn't been tested against measurement.", "The remaining notes are on the crystal's structure and ground state.", "r²SCAN can give a metal moments that are too large, or that the real one lacks, and can choose the wrong order."], "caution": "The crystal's structure or ground state is in some doubt; see the notes after the results.", "values": {"unscreened_plasma_energy_of_free_electrons_eV": 2.59, "lowest_plasmon_eV": 20.8, "interband_onset_eV": null, "reflectance_percent": {"450 nm": 56, "550 nm": 59, "633 nm": 58, "650 nm": 56}, "permittivity_at_633_nm": {"ε1": 22, "ε2": 34}, "dip_in_reflectance": {"wavelength_nm": 740, "reflectance_percent": 50}, "interband_ε2": {"0.5 eV": 42, "0.75 eV": 44, "1 eV": 40, "1.25 eV": 36, "1.5 eV": 25, "2 eV": 36, "3 eV": 28, "5 eV": 12}, "colour_CIELAB": {"L*": 81, "a*": -1, "b*": 2, "C*": 2}, "sunlight_absorbed_by_an_opaque_piece_percent": 43, "daylight_through_a_10_nm_film_percent": 12, "absorption_of_a_small_sphere_in_water_um2_per_um3": {"400 to 700 nm": 7.5, "700 to 1350 nm": 3.5}, "mean_interband_ε2_from_800_to_2500_nm": 38}, "structure": {"cell": {"a": 6.142}, "sites": [["Ti", "4a", 0, 0, 0], ["Mn", "4b", 0.5, 0.5, 0.5], ["Ir", "8c", 0.25, 0.25, 0.25]], "relaxed_in": "r²SCAN", "starting_structure": "a calculated one from the Alexandria database"}, "ground_state": {"method": "r²SCAN", "program": "dft", "energy_above_hull_meV_per_atom": 0, "magnetic_order": "ferromagnetic"}, "notes_on_the_results": {"notes": ["The mean ε₁ first rises through zero at 0.31 eV, but with an ε₂ of 61 that is too damped to count as a plasmon. The lowest zero that is sharp, or has little loss, is the plasmon at 20.80 eV.", "Up to 8 eV, the mean ε₂ of the transitions between bands has a local peak of 36 at 2.1 eV. It is already over 1 at 0.3 eV, the lowest energy that is looked at, so no onset is given. A clear window, in which it stays under 1 just above the plasmon, is looked for only where the plasmon lies under 5 eV.", "Between 0.5 and 5 eV, a small sphere of it in water absorbs with its most prominent peak at 1.56 eV, where its cross-section for each volume is 4.9 μm² per μm³ and ε is 12 + 23i. By 5 eV that cross-section has risen further, to 45. The sphere's plasmon needs ε₁ near −3.5 and a small ε₂.", "The remaining notes are on the crystal's structure and ground state.", "Learned potentials relaxed some other structures of this formula and put them higher, and DFT didn't calculate them, so one may still be lower."]}, "run_times": {"this_property": ["r²SCAN single point with independent-particle optics (4 atoms, 15×15×15 k-mesh, 73 bands, k·p interpolation between the k-points, spin-polarised): 87 s on 4 vCPUs (Intel Xeon)."]}}